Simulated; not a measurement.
{"formula": "Ca2LaMn2O7", "space_group": "Cmcm", "property": "magnetic ground state among collinear orders", "method": {"name": "r²SCAN+U (U = 1.7 eV on Mn)", "program": "dft", "known_error": "On oxides and halides with a U in our tests, it told rightly whether a magnet has a net moment or is an antiferromagnet in 158 of 184, missed measured ordered moments by 0.3 μB on average, and gave an order to 10 of 11 that really have none. Its competing phases and elements may have used one too. Put on one zero, their energies agreed within 0.13 meV per atom in nine of ten, but about one magnetic run in fifty ended in another state."}, "notes": ["The moments are spins alone, and a site's is that within a sphere whose radius is about 0.4 of its atom's shortest bond."], "caution": "Some of these results are doubtful; see the notes after them.", "structure": {"cell": {"a": 19.097, "b": 5.507, "c": 5.416}, "sites": [["Ca", "8g", 0.1854, 0.2336, 0.25], ["La", "4c", 0, 0.2528, 0.25], ["Mn", "8g", 0.1029, 0.7491, 0.25], ["O", "4c", 0, 0.6973, 0.25], ["O", "8e", 0.0875, 0, 0], ["O", "8e", 0.3914, 0, 0], ["O", "8g", 0.199, 0.8043, 0.25]], "relaxed_in": "r²SCAN+U (U = 1.7 eV on Mn)", "starting_structure": "a calculated one from the Open Quantum Materials Database"}, "values": {"magnetic_order": "antiferromagnetic", "kind_of_order_is_decided_in_this_method": false, "net_moment_μB_per_formula_unit": 0.0, "site_moments_μB": {"Mn": [2.99, -2.99]}, "list_of_orders": [{"order": "the ground state's order (spins opposed in none of the Mn–Mn pairs at 3.86 Å, all at 3.94 Å and all at 6.24 Å)", "energy_meV_per_magnetic_atom": -0.8}, {"order": "spins opposed in none of the Mn–Mn pairs at 3.86 Å, all at 3.94 Å and none at 6.24 Å", "energy_meV_per_magnetic_atom": -0.7}, {"order": "spins opposed in none of the Mn–Mn pairs at 3.86 Å, none at 3.94 Å and all at 6.24 Å", "energy_meV_per_magnetic_atom": -0.1}, {"order": "parallel spins", "energy_meV_per_magnetic_atom": 0}, {"order": "spins opposed in all of the Mn–Mn pairs at 3.86 Å, all at 3.94 Å and all at 6.24 Å", "energy_meV_per_magnetic_atom": 308}]}, "ground_state": {"method": "r²SCAN+U", "program": "dft", "energy_above_hull_meV_per_atom": 3}, "notes_on_the_results": {"notes": ["By their coarse meshes of k-points, the list's energies can be several meV off.", "The magnetic order is undecided, since the lowest states are too close to rank with confidence. One of them has a net moment of 7.0 μB per formula unit, and the values are for another. Spins are parallel out to 3.86 Å, and opposed in all of the Mn–Mn pairs at 3.93 Å and in none at 5.42 Å. The spins form alternating (100) layers, 3.9 to 5.6 Å apart. The pairs that O bridges at over 140° are Mn–O–Mn at 3.86 Å (163 to 174°), all parallel; and Mn–O–Mn at 3.93 Å (163°), all opposed.", "This is the lowest state found from 20 collinear starts. The list's distances and energies, per Mn, are from rougher runs with fewer k-points, on the structure relaxed from parallel spins. With the two compared states relaxed and with the full k-points, this state lies 0.2 meV per Mn below parallel spins. The list leaves out further states, from +77 up.", "The electrons with a U may settle in several states, and this is the lowest that a search found in this cell.", "The crystal comes out as a metal with its U, which suits insulators: a U favours moments, and an order of charges or orbitals that would open a gap can be missed."]}}